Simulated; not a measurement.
{"formula": "Zr3N4", "space_group": "Pnma", "property": "vacancy", "of": {"defect": "Zr vacancy", "site": ["Zr", "4c", 0.2308, 0.25, 0.8529], "charge": 0}, "method": {"name": "r²SCAN supercell, relaxed in a fixed cell", "program": "dft", "known_error": "In 25 pure metals the vacancy's energy was 0.3 eV from the measured one on average and up to 1.1 eV off, and five vacancies other than O's in compounds with a gap were 0.2 to 1.1 eV too low; no alloy or metallic compound was checked, and of magnetic compounds only two oxides, whose O vacancies were 0.3 and 0.9 eV too high."}, "notes": ["It is in a supercell of 112 atoms that repeats every 11.8 Å.", "In the compound the chemical potential of Zr is at most its element's, and wherever it is lower, the vacancy costs less by as much.", "Only the neutral defect was calculated, though in a crystal with a gap a charged one may cost less.", "An element's sites are numbered in the order in which the structure lists them.", "The remaining notes are on the crystal's structure and ground state.", "The gap in r²SCAN is typically 20 to 30% too narrow, by our tests."], "values": {"formation_energy_with_its_atom_put_in_its_element_eV": 9.64, "element_as": "ω-Zr (space group P6/mmm, lower in r²SCAN than its usual form)", "change_of_net_moment_muB": 0.0}, "structure": {"cell": {"a": 9.797, "b": 3.282, "c": 10.817}, "sites": [["Zr", "4c", 0.0691, 0.25, 0.1249], ["Zr", "4c", 0.1069, 0.25, 0.5935], ["Zr", "4c", 0.2308, 0.25, 0.8529], ["N", "4c", 0.006, 0.25, 0.7745], ["N", "4c", 0.2624, 0.25, 0.2151], ["N", "4c", 0.3567, 0.25, 0.4819], ["N", "4c", 0.397, 0.25, 0.9723]], "relaxed_in": "r²SCAN", "starting_structure": "a calculated one from the Materials Project"}, "ground_state": {"method": "r²SCAN", "program": "dft", "energy_above_hull_meV_per_atom": 0, "magnetic_order": "none"}, "notes_on_the_results": {"notes": ["Of the sites that DFT relaxed, the cheapest is Zr3. With no atom moved, it would take 12.84 eV in a run without spin, and perhaps far less with spin. In the unrelaxed cell, electrons or holes crowd the bands, for which our own rough estimate has taken 0.64 eV off. Without such corrections, relaxing gains 3.84 eV.", "Relaxing moves the nearest atoms: 6 N by between 0.49 Å inwards and 0.29 Å outwards. That counts only the distance from the site, and the whole move is up to 1.29 Å. The distances that shorten by 0.4 Å or more, to under 3.6 Å, are 1 N–N from 2.87 to 1.24 Å, 2 N–Zr from 4.00 to 3.04 Å, 1 N–N from 3.28 to 2.66 Å and 1 N–N from 3.78 to 3.16 Å.", "The crystal's gap in r²SCAN is 1.42 eV, and the vacancy leaves 2.0 empty states in it, about 0.7 eV above the valence band.", "One N lies 7.3 Å away, about as far as the supercell reaches, yet its bond to one Zr, which is 6.1 Å from the defect, goes from 2.46 to 2.57 Å. So the distortion may be that of the defect and its copies together, and a lone one's may differ. A learned potential (PET-OMat) gave DFT its first guess. It also pushed the atoms around this vacancy to look for other minima, and the lowest that it reached in that way led DFT to a higher form. Six further starting structures for DFT, on one of the sites, had a new bond or two between the vacancy's anions. One of those gave the lowest form. Such a starting structure might lower another site too. Also relaxed: Zr3 from a pushed guess, 0.15 eV higher (its largest move is N's 0.98 Å, its shortest new contact is N–N at 1.23 Å and its highest filled level lies about 0.3 eV above the valence band); Zr3 from its first guess, 0.26 eV higher (its largest move is N's 0.43 Å and its shortest new contact is N–Zr at 2.42 Å); Zr3 from a starting structure with bonded anions, 0.69 eV higher (its largest move is N's 1.44 Å and its shortest new contact is N–N at 1.23 Å); Zr3 from a starting structure with bonded anions, 1.14 eV higher; Zr3 from a starting structure with bonded anions, 1.77 eV higher; Zr3 from a starting structure with bonded anions, 2.05 eV higher. Further sites were relaxed only with that potential, which can't rule out Zr2 and Zr1."]}, "run_times": {"this_property": ["The learned potential PET-OMat, relaxations of a supercell with a vacancy (111 atoms, 3 defect positions): 2.5 min on 16 vCPUs (AMD EPYC).", "r²SCAN relaxation in a fixed cell, 12 runs (4 k-points): from 35 s (111 atoms, 4 steps) to 2.9 min (111 atoms, spin-polarised, 8 steps) on 16 vCPUs (AMD EPYC), summing to 17 min.", "r²SCAN single point, 20 runs (111 atoms): from 29 s (4 k-points) to 2.1 min (4 k-points, spin-polarised) on 16 vCPUs (AMD EPYC), summing to 23 min.", "r²SCAN single point, 2 runs (28 atoms): 14 s (16 k-points) and 24 s (64 k-points) on 4 vCPUs (AMD EPYC).", "Together these used 11 vCPU-hours.", "Its runs, timed or not, include those on the perfect crystal, but not any shared ones behind its element's energy."]}}